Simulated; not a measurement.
{"material": "amorphous SiO₂/largely crystalline HfO₂ with an oxide layer of Ga", "family": "dipole layers between amorphous silica and largely crystalline hafnia", "design": {"dopant": "Ga", "codopant": null, "share": 50}, "added_cations_1e14_per_cm2": {"Ga": 7.26}, "method": "Learned potentials made this structure. NEP89 quenched the two films, and PET-MAD relaxed them, and then, with every mass set to 25 u, melted the middle of the stack at 5000 K, held it at 3200 K for 4.5 ps, cooled it to 1400 K in 9 ps and then to 100 K, and relaxed it. r²SCAN at 500 eV (PAW, Γ point, dipole correction) then relaxed it for up to 12 steps, towards 0.12 eV/Å. Atoms tagged 0 stayed where the potentials put them, and those tagged 2 moved as one body. The undoped stacks' and crystalline oxides' values were calculated beforehand in the DFT code, with the same PAW files. A threshold shift is the vacuum step of a blank, which is the same stack with a layer of HfO₂, less this stack's.", "check_against_measurements": "This method missed its check: for six elements, differences between mean shifts were 0.32 V off, where 0.25 was allowed and predicting no change gives 0.44. That supports a large change's direction, and not its size. The other quantities are unchecked. No measured shift was compared for Ga.", "limits": "There is no silicon channel, gate metal or fixed charge, and the layer was put at the interface by hand. The potentials have no explicit long-range electrostatics. PET-MAD's energies favour large dipoles more than r²SCAN's do, so it probably exaggerates differences between layers. The slab's free faces can set its gap. The melt's height is fixed by an assumed volume for each oxide, which the added thickness mostly repeats.", "note": "This is one small glass. Its step scatters from glass to glass by 0.6 to 1.2 V, depending on the layer, so only the mean of many is a prediction. A state's shares are as the DFT code divides it among the atoms, and another division would give other shares.", "zero_of_the_shifts": "The blank only adds HfO₂ to HfO₂, which should shift nothing, yet its vacuum step lies 0.26 ± 0.05 V from that of the stack with no layer, for an unknown cause. So the zero of these shifts is unsure by about that much, and those from the blank were mostly more negative than the measured ones.", "threshold_shift_of_all_cells_V": {"mean": 0.137, "standard_error": 0.067, "cells": 128, "mean_from_the_stack_with_no_layer": 0.402}, "r2SCAN": {"vacuum_step_hafnia_less_silica_eV": -1.332, "slab_gap_eV": 4.087, "highest_filled_state_shares": {"O": 0.95, "Si": 0.0, "Hf": 0.04, "Ga": 0.0}, "lowest_empty_state_shares": {"O": 0.59, "Si": 0.08, "Hf": 0.1, "Ga": 0.23}, "threshold_shift_V": -0.313, "largest_force_left_eV_per_angstrom": 0.086, "dopants": {"Ga": {"effective_coordination_number": 4.04, "oxygen_bond_angstrom": 1.859, "share_of_its_oxygens_on_Si": 0.32, "share_of_its_oxygens_on_Hf": 0.71}}, "Si_O_Si_bridges": 43, "oxygens_on_one_Si": 10, "O_O_bonds": 0}, "structure_from_the_learned_potentials": {"cell_angstrom": [10.5, 10.5, 29.0], "elements": "O Si Si O O Si Si O O Si O O Si O O O O O Si O O O O O O O O O Si O O Si O O O Si Si O O O Si O O O Si O O Si O O Si Si Si O Si O O O O Si O O Si Si Si O Si Si O O O O O O Hf O Hf Hf O O O O Hf Hf O Hf O O O O O O Hf Hf O O Hf Hf O O Hf O O Hf Hf O O O O Hf Hf O O Hf O O Hf O O O O O Hf O O Hf O Hf O Hf O O O O Hf O O O Hf O O O O Hf O O Ga O O O O O O Ga Ga O O Ga O Ga Ga O Ga Ga", "tags": "01110100000101101000111101010101000000001111011110100011100101011101100111221122212122111222121122112212222111121121112212121211122222121122112111111111111111111111", "positions_angstrom": [[0.079, 10.281, 7.852], [8.732, 4.042, 11.565], [6.691, 5.726, 10.894], [1.283, 3.495, 9.998], [1.404, 2.57, 7.648], [6.889, 3.354, 9.282], [5.028, 10.358, 7.216], [2.867, 2.865, 5.538], [10.083, 4.404, 7.872], [9.795, 4.608, 6.26], [2.537, 8.238, 8.62], [8.327, 3.388, 10.082], [1.362, 2.436, 6.027], [8.817, 8.356, 12.052], [4.482, 0.345, 11.116], [9.0, 10.304, 5.693], [7.604, 6.909, 10.27], [5.268, 10.115, 8.796], [1.043, 3.939, 8.448], [8.203, 4.44, 5.909], [0.996, 9.354, 10.249], [5.445, 6.362, 11.685], [1.755, 1.244, 11.457], [2.218, 9.238, 12.622], [4.459, 1.349, 6.913], [10.414, 10.42, 12.428], [0.972, 0.906, 5.636], [4.237, 8.298, 10.51], [0.024, 10.211, 6.215], [1.662, 3.943, 12.408], [4.045, 9.175, 6.683], [5.034, 1.886, 11.215], [6.815, 3.069, 7.692], [0.403, 8.743, 5.693], [2.076, 5.134, 8.053], [9.358, 0.05, 8.904], [3.682, 5.298, 8.275], [0.218, 3.483, 5.5], [10.279, 6.094, 5.81], [7.656, 1.917, 5.574], [4.072, 6.764, 10.964], [8.898, 6.766, 15.562], [7.37, 4.799, 12.016], [3.72, 2.869, 11.166], [0.621, 7.326, 6.434], [3.757, 5.642, 9.862], [5.966, 1.992, 12.493], [5.146, 9.618, 10.313], [8.785, 9.123, 9.462], [2.228, 7.192, 6.223], [9.22, 9.486, 13.14], [4.264, 2.882, 6.384], [7.805, 0.562, 6.438], [8.265, 0.832, 7.983], [1.332, 10.167, 11.606], [5.931, 2.213, 9.907], [6.275, 4.835, 9.596], [6.435, 10.212, 6.434], [4.238, 3.925, 7.642], [2.479, 7.768, 13.296], [4.31, 6.599, 7.522], [1.056, 6.774, 10.362], [3.308, 7.849, 7.232], [2.106, 2.825, 11.226], [1.105, 7.953, 9.31], [9.664, 1.022, 10.124], [7.058, 3.302, 6.121], [7.962, 8.419, 10.657], [2.932, 6.668, 12.128], [5.545, 3.432, 5.505], [0.199, 7.421, 8.018], [9.827, 5.172, 11.582], [8.074, 0.168, 12.989], [4.215, 0.124, 19.941], [4.158, 3.775, 21.974], [0.276, 3.778, 23.449], [5.534, 8.868, 19.198], [2.528, 7.492, 17.801], [5.574, 5.53, 21.492], [3.044, 5.525, 21.686], [2.718, 0.274, 23.497], [4.494, 7.106, 19.781], [6.822, 2.024, 23.075], [6.11, 3.903, 16.603], [8.295, 5.526, 21.687], [6.823, 9.024, 23.075], [9.338, 9.458, 17.668], [1.256, 0.516, 18.88], [9.332, 5.496, 17.871], [7.967, 7.274, 23.498], [5.527, 3.778, 23.447], [5.571, 2.028, 21.489], [9.739, 3.875, 16.83], [1.573, 9.023, 23.076], [9.397, 0.412, 19.873], [6.47, 5.181, 18.246], [1.573, 5.524, 23.077], [4.16, 7.276, 21.976], [7.523, 0.559, 15.81], [9.82, 3.88, 19.902], [1.573, 2.024, 23.075], [0.277, 0.278, 23.448], [2.331, 2.147, 14.869], [9.41, 3.775, 21.975], [9.409, 7.277, 21.975], [0.276, 7.28, 23.451], [0.322, 2.029, 21.491], [5.611, 2.61, 15.112], [1.105, 3.246, 17.936], [7.65, 6.489, 17.009], [8.067, 0.472, 17.656], [3.045, 9.024, 21.687], [9.321, 2.068, 17.716], [6.453, 1.004, 14.196], [7.968, 0.274, 23.497], [6.555, 0.136, 18.993], [5.187, 1.864, 19.191], [4.481, 3.744, 19.809], [2.718, 7.272, 23.499], [3.044, 2.027, 21.686], [9.737, 7.322, 19.843], [8.294, 9.026, 21.687], [3.942, 1.638, 15.805], [2.719, 3.774, 23.5], [1.822, 8.659, 19.217], [9.408, 0.276, 21.974], [0.746, 4.38, 15.572], [2.397, 4.502, 16.989], [9.748, 9.112, 14.551], [4.158, 0.276, 21.974], [5.526, 0.279, 23.447], [0.324, 5.53, 21.492], [8.295, 2.026, 21.685], [5.526, 7.278, 23.45], [10.397, 9.194, 19.306], [0.323, 9.028, 21.491], [7.995, 4.052, 16.009], [3.604, 7.76, 14.427], [6.823, 5.524, 23.076], [5.573, 9.028, 21.492], [4.081, 3.459, 16.999], [3.837, 1.139, 17.752], [7.969, 3.774, 23.499], [0.119, 2.08, 19.328], [6.867, 7.98, 18.064], [1.606, 5.774, 18.508], [5.275, 5.429, 19.579], [3.752, 6.105, 17.072], [9.127, 2.828, 12.56], [3.176, 4.9, 14.912], [1.015, 6.992, 13.554], [6.618, 9.294, 10.912], [1.299, 7.745, 16.349], [10.455, 5.622, 19.464], [1.921, 3.776, 14.214], [6.546, 2.395, 17.898], [4.024, 8.963, 17.842], [4.328, 6.308, 15.275], [6.058, 5.884, 15.695], [0.916, 5.865, 11.905], [10.438, 7.558, 15.191], [4.796, 0.19, 14.738], [9.111, 1.246, 11.791], [2.886, 10.285, 18.679]]}, "structure_after_r2SCAN": {"cell_angstrom": [10.5, 10.5, 29.0], "elements": "O Si Si O O Si Si O O Si O O Si O O O O O Si O O O O O O O O O Si O O Si O O O Si Si O O O Si O O O Si O O Si O O Si Si Si O Si O O O O Si O O Si Si Si O Si Si O O O O O O Hf O Hf Hf O O O O Hf Hf O Hf O O O O O O Hf Hf O O Hf Hf O O Hf O O Hf Hf O O O O Hf Hf O O Hf O O Hf O O O O O Hf O O Hf O Hf O Hf O O O O Hf O O O Hf O O O O Hf O O Ga O O O O O O Ga Ga O O Ga O Ga Ga O Ga Ga", "tags": "01110100000101101000111101010101000000001111011110100011100101011101100111221122212122111222121122112212222111121121112212121211122222121122112111111111111111111111", "positions_angstrom": [[0.079, 10.281, 7.852], [8.699, 3.997, 11.529], [6.675, 5.722, 10.904], [1.287, 3.464, 9.978], [1.404, 2.57, 7.648], [6.828, 3.336, 9.28], [5.028, 10.358, 7.216], [2.867, 2.865, 5.538], [10.083, 4.404, 7.872], [9.795, 4.608, 6.26], [2.537, 8.238, 8.62], [8.249, 3.287, 10.092], [1.362, 2.436, 6.027], [8.791, 8.359, 12.034], [4.445, 0.326, 11.11], [9.0, 10.304, 5.693], [7.554, 6.923, 10.268], [5.268, 10.115, 8.796], [1.043, 3.939, 8.448], [8.203, 4.44, 5.909], [0.95, 9.318, 10.254], [5.423, 6.33, 11.705], [1.717, 1.193, 11.431], [2.13, 9.168, 12.639], [4.459, 1.349, 6.913], [10.375, 10.407, 12.456], [0.972, 0.906, 5.636], [4.237, 8.279, 10.521], [0.024, 10.211, 6.215], [1.566, 3.897, 12.374], [4.045, 9.175, 6.683], [4.993, 1.869, 11.201], [6.815, 3.069, 7.692], [0.403, 8.743, 5.693], [2.076, 5.134, 8.053], [9.358, 0.05, 8.904], [3.682, 5.298, 8.275], [0.218, 3.483, 5.5], [10.279, 6.094, 5.81], [7.656, 1.917, 5.574], [4.052, 6.747, 10.987], [8.556, 6.714, 15.493], [7.366, 4.787, 12.009], [3.674, 2.839, 11.231], [0.621, 7.326, 6.434], [3.755, 5.639, 9.862], [5.991, 1.954, 12.434], [5.129, 9.608, 10.31], [8.765, 9.114, 9.434], [2.228, 7.192, 6.223], [9.187, 9.46, 13.155], [4.264, 2.882, 6.384], [7.805, 0.562, 6.438], [8.265, 0.832, 7.983], [1.278, 10.127, 11.618], [5.814, 2.223, 9.855], [6.266, 4.833, 9.6], [6.435, 10.212, 6.434], [4.238, 3.925, 7.642], [2.335, 7.682, 13.302], [4.31, 6.599, 7.522], [1.1, 6.738, 10.346], [3.308, 7.849, 7.232], [2.061, 2.777, 11.223], [1.109, 7.929, 9.312], [9.639, 0.985, 10.157], [7.058, 3.302, 6.121], [7.941, 8.43, 10.641], [2.91, 6.634, 12.145], [5.545, 3.432, 5.505], [0.199, 7.421, 8.018], [9.793, 5.121, 11.402], [8.038, 0.144, 13.044], [3.739, -0.07, 19.82], [3.679, 3.554, 21.862], [-0.203, 3.557, 23.337], [5.116, 8.664, 19.126], [2.214, 7.182, 17.862], [5.095, 5.309, 21.379], [2.565, 5.304, 21.574], [2.239, 0.053, 23.385], [4.018, 6.886, 19.672], [6.343, 1.803, 22.963], [5.775, 3.704, 16.555], [7.816, 5.304, 21.575], [6.344, 8.802, 22.963], [8.906, 9.194, 17.591], [0.833, 0.28, 18.789], [9.016, 5.282, 17.734], [7.488, 7.052, 23.386], [5.048, 3.557, 23.334], [5.092, 1.807, 21.377], [9.383, 3.628, 16.734], [1.094, 8.802, 22.964], [8.942, 0.191, 19.746], [6.154, 4.966, 18.21], [1.094, 5.303, 22.965], [3.68, 7.054, 21.864], [7.178, 0.321, 15.785], [9.373, 3.65, 19.777], [1.094, 1.803, 22.963], [-0.202, 0.057, 23.336], [2.067, 1.951, 14.677], [8.931, 3.554, 21.863], [8.93, 7.056, 21.863], [-0.203, 7.058, 23.339], [-0.157, 1.808, 21.379], [5.321, 2.39, 15.052], [0.74, 2.992, 17.872], [7.331, 6.326, 16.952], [7.675, 0.25, 17.649], [2.566, 8.803, 21.575], [8.946, 1.83, 17.612], [6.236, 0.838, 14.133], [7.489, 0.053, 23.385], [6.1, -0.066, 18.928], [4.728, 1.652, 19.042], [4.03, 3.537, 19.68], [2.238, 7.051, 23.387], [2.565, 1.806, 21.574], [9.295, 7.086, 19.727], [7.816, 8.804, 21.574], [3.64, 1.384, 15.629], [2.24, 3.553, 23.388], [1.4, 8.44, 19.123], [8.929, 0.055, 21.861], [0.42, 4.129, 15.519], [2.069, 4.237, 16.98], [9.728, 9.016, 14.543], [3.679, 0.055, 21.862], [5.047, 0.058, 23.335], [-0.155, 5.308, 21.38], [7.816, 1.805, 21.573], [5.047, 7.057, 23.338], [9.98, 8.961, 19.217], [-0.156, 8.807, 21.379], [7.648, 3.843, 15.914], [3.359, 7.631, 14.524], [6.344, 5.303, 22.964], [5.094, 8.807, 21.38], [3.746, 3.165, 16.913], [3.441, 0.841, 17.556], [7.49, 3.553, 23.387], [-0.293, 1.852, 19.233], [6.453, 7.763, 18.027], [1.26, 5.483, 18.53], [4.848, 5.214, 19.443], [3.483, 5.803, 17.153], [9.146, 2.819, 12.544], [2.834, 4.75, 14.955], [0.868, 6.888, 13.478], [6.609, 9.322, 10.907], [1.026, 7.36, 16.353], [10.046, 5.386, 19.376], [1.626, 3.625, 14.177], [6.178, 2.185, 17.85], [3.632, 8.72, 17.751], [4.003, 6.135, 15.341], [5.744, 5.706, 15.686], [0.86, 5.792, 11.853], [10.178, 7.372, 15.167], [4.546, 0.006, 14.508], [9.037, 1.218, 11.813], [2.457, 10.048, 18.519]]}, "run_times": ["melt and quench of 2 cells with the learned potential PET-MAD, 64 runs (164 atoms): 2,658 to 6,344 s each on 4 vCPUs (AMD EPYC, Intel Xeon).", "r²SCAN relaxation, 128 runs (164 atoms): 89 to 1,094 s each on 16 vCPUs (AMD EPYC, Intel Xeon).", "HSE06 single point, 4 runs (164 atoms): 358 to 728 s each on 16 vCPUs (AMD EPYC, Intel Xeon)."]}